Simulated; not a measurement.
{"material": "ZrO2 with Ge on 3.12% of the cation sites, stress-free", "series": ["Fluorite oxides with 1 Ge on cation sites, in a cell of 32 formula units, stress-free: the host changes", "ZrO2 with 1 X on cation sites, in a cell of 32 formula units, stress-free: the element X changes", "ZrO2 with n Ge on cation sites, in a cell of 32 formula units, stress-free: the number n changes"], "method": "Plane-wave PAW DFT in our DFT code, with static nuclei, in a neutral periodic cell of 32 formula units, Zr31GeO64. Structures were searched with the learned potential PET-MAD, which also proposed the steps, and relaxed on r²SCAN+rVV10's forces at the k-point (¼, ¼, ¼). Values in r²SCAN, PBEsol and LDA are each relaxed again in that functional, on its own lattice, and HSE06's are single points on the r²SCAN+rVV10 structures. Energies, gaps and charges are taken on four k-points that include Γ, after a search for lower electronic states, which also tries spin in the main method, and in the others if the gap is narrow. A gap is between the last filled and the first empty level there, a defect's included. The smooth cutoff is centred at 570 eV, or 510 eV in HSE06. The cell's edges are free and its angles held. The polar phase's long axis is a, its polar and spacer layers alternate along b, and its polar axis is c. Space groups are those of the pure oxides. The starting state was tested for a plateau by relaxing its atoms further, towards 0.001 eV/Å, and then its cell if they moved, and any fall of over 0.5 meV per formula unit was kept. The reversed states and any minimum on a route weren't tested so. The cations are in one fixed quasi-random arrangement. Coordinations are Hoppe's effective ones, with their weighted bond lengths. The dopants' and vacancies' sites aren't searched again in the reversed state, so it can differ in energy. Uniform reversal is a climbing elastic band on which the rows of anions along c are held in step, as is the ions' net shift along a and b. The atoms are otherwise free. A barrier is its top over the starting state. That top wasn't tested for a second unstable direction, so a lower way may lie beside it. The polarisation is half the charge that a reversal moves along c, by Berry phases. Those phases, and the images' and the reversed state's energies, are at (¼, ¼, ¼). The steepest slope is the field along c at which the band's own path would run downhill throughout. Nothing is relaxed in a field, so it only estimates the intrinsic coercive field. Real films switch by nuclei and moving walls, at lower fields. The free path holds no atoms, and its barrier depends on the cell's size. It was searched with PET-MAD, on which its way between the saddles rests. The other methods have only the saddle that is highest in the main one.", "known_errors": ["The checks against measurements give mean differences, for r²SCAN+rVV10 unless another method is named. Our marks were set beforehand. A value's is in brackets, and changes between compositions or stresses have to be within 50% of their size, with 80% going the right way.", "The polarisation by the tetragonal route, against spontaneous ones inferred from Y-doped HfO2 films: 12% off on 3 values (mark 20%). This met our marks.", "That polarisation, against √3 times the remanent one of (111) HfO2 films with Ce, Y or Zr: 2.1 times as large on 5 values (mark 20%); the changes are 46% off; 2 of 2 go the right way. This missed our marks. A remanent value counts only the part of a film that is polar and switches.", "The steepest slope of a uniform reversal's energy against its polarisation, on the route where it's least, against the coercive fields along c of (111) HfO2 films with Ce, Y or Zr: 7.7 times as large on 5 values (mark 50%). This missed our marks. Films switch by nuclei and moving walls.", "Barriers have no measured values. Other dopants weren't checked, nor the effects of vacancies or strain.", "VASP's r²SCAN+rVV10 differs by 4% on 22 barriers (of 74 meV per formula unit on average).", "In undoped crystals, on 24 barriers (of 106 meV per formula unit on average), the differences from the RPA are 5% for r²SCAN+rVV10, 7% for r²SCAN, 5% for PBEsol, 9% for LDA and 12% for HSE06.", "The free path is searched twice, the second time harder, and the lower sound one is kept. ", "Our DFT code warns that the Berry phases' mesh is coarse, but 2×2×4 k-points changed 15 polarisations by 0.3% at most.", "Another quasi-random arrangement of the dopants changed 48 uniform barriers by 11% on average, and 37 meV per formula unit at most."], "starting_state": {"r²SCAN+rVV10": {"a_b_c_A": [5.281, 5.051, 5.076], "volume_per_cation_site_A3": 33.85, "by_element": {"Ge": {"coordination": 5.5, "bond_A": 1.925, "bader_charge_e": 2.5}, "Zr": {"coordination": 6.6, "bond_A": 2.142, "bader_charge_e": 2.69}, "O": {"coordination": 3.3, "bond_A": 2.131, "bader_charge_e": -1.34}}, "mean_anion_shifts_from_fluorite_A": {"tetragonal_along_a": 0.371, "polar_along_c": 0.264, "antipolar_along_c": 0.271}}, "gap_eV": {"r²SCAN+rVV10": 4.33, "HSE06": 5.46}}, "uniform_reversal": {"by the tetragonal structure": {"motion": "The threefold oxygens go back through their fluorite sites, and the same layers end polar.", "barrier_meV_per_formula_unit": {"r²SCAN+rVV10": 21.9, "r²SCAN": 19.9, "PBEsol": 23.8, "HSE06": 19.6}, "polarisation_uC_per_cm2": {"r²SCAN+rVV10": 48.9, "r²SCAN": 46.7, "PBEsol": 50.0, "LDA": 52.4}, "steepest_slope_as_a_field_there_and_back_MV_per_cm": {"r²SCAN+rVV10": [7.8, 7.8], "r²SCAN": [7.1, 7.1], "PBEsol": [8.1, 8.1], "LDA": [10.1, 10.0]}, "reversed_state's_energy_meV_per_formula_unit": {"r²SCAN+rVV10": 0.1, "r²SCAN": 0.1, "PBEsol": 0.2, "LDA": 0.2}, "r²SCAN+rVV10": {"tetragonal_minimum": "yes", "note": "A structure on the way lies below both polar states, so they're only metastable against it.", "anions'_mean_travel_against_the_cations_A": 0.528, "effective_charge_of_an_anion_over_that_travel_e": -1.96, "images": {"charge_switched_uC_per_cm2": [0.0, 6.5, 13.2, 21.5, 28.4, 37.1, 48.9, 60.7, 69.3, 76.2, 84.6, 91.4, 97.9], "energy_meV_per_formula_unit": [0.0, 5.4, 16.2, 21.9, 18.2, 6.5, -2.2, 6.5, 18.1, 22.0, 16.4, 5.5, 0.1], "largest_force_left_eV_per_A": 0.03}}, "top": {"r²SCAN+rVV10": {"a_b_c_A": [5.259, 5.081, 5.088], "volume_per_cation_site_A3": 33.99, "by_element": {"Ge": {"coordination": 4.0, "bond_A": 1.812, "bader_charge_e": 2.49}, "Zr": {"coordination": 6.3, "bond_A": 2.133, "bader_charge_e": 2.69}, "O": {"coordination": 3.1, "bond_A": 2.116, "bader_charge_e": -1.34}}, "mean_anion_shifts_from_fluorite_A": {"tetragonal_along_a": 0.331, "polar_along_c": -0.142, "antipolar_along_c": -0.12}}, "gap_eV": {"r²SCAN+rVV10": 4.6, "HSE06": 5.74}}}, "with the layers changing roles": {"motion": "The spacer layers turn polar as the polar ones turn into spacers. Halfway is the Pbcn structure, or the tetragonal one where the antipolar shift vanishes.", "barrier_meV_per_formula_unit": {"r²SCAN+rVV10": 27.3, "r²SCAN": 26.0, "PBEsol": 28.3, "LDA": 26.1, "HSE06": 26.9}, "polarisation_uC_per_cm2": {"r²SCAN+rVV10": 48.9, "r²SCAN": 46.7, "PBEsol": 50.0, "LDA": 52.4}, "steepest_slope_as_a_field_there_and_back_MV_per_cm": {"r²SCAN+rVV10": [8.4, 8.4], "r²SCAN": [8.3, 8.1], "PBEsol": [9.0, 9.0], "LDA": [8.9, 9.0]}, "reversed_state's_energy_meV_per_formula_unit": {"r²SCAN+rVV10": 0.0, "r²SCAN": 0.0, "PBEsol": 0.0, "LDA": -0.1}, "antipolar_shift_near_halfway_A": {"r²SCAN+rVV10": 0.04, "r²SCAN": 0.02, "PBEsol": 0.02, "LDA": 0.03}, "r²SCAN+rVV10": {"anions'_mean_travel_against_the_cations_A": 0.529, "effective_charge_of_an_anion_over_that_travel_e": -1.96, "images": {"charge_switched_uC_per_cm2": [0.0, 4.2, 9.1, 14.4, 19.4, 22.9, 24.1, 38.2, 59.2, 70.0, 73.8, 82.0, 87.5, 92.7, 97.9], "energy_meV_per_formula_unit": [0.0, 2.6, 10.1, 19.3, 25.5, 27.2, 27.3, 15.9, 16.0, 26.3, 27.4, 21.2, 12.0, 3.6, 0.0], "largest_force_left_eV_per_A": 0.08}}, "top": {"r²SCAN+rVV10": {"a_b_c_A": [5.254, 5.081, 5.082], "volume_per_cation_site_A3": 33.92, "by_element": {"Ge": {"coordination": 4.4, "bond_A": 1.86, "bader_charge_e": 2.49}, "Zr": {"coordination": 6.3, "bond_A": 2.132, "bader_charge_e": 2.69}, "O": {"coordination": 3.1, "bond_A": 2.119, "bader_charge_e": -1.34}}, "mean_anion_shifts_from_fluorite_A": {"tetragonal_along_a": 0.324, "polar_along_c": -0.127, "antipolar_along_c": 0.106}}, "gap_eV": {"r²SCAN+rVV10": 4.61, "HSE06": 5.75}}}, "across the cation planes": {"motion": "The threefold oxygens go on through a plane of cations, by the Pbcm structure. That moves charge the opposite way to the other two routes.", "barrier_meV_per_formula_unit": {"r²SCAN+rVV10": 134.2, "r²SCAN": 149.5, "PBEsol": 137.7, "LDA": 131.6, "HSE06": 171.6}, "polarisation_uC_per_cm2": {"r²SCAN+rVV10": 71.2, "r²SCAN": 72.8, "PBEsol": 70.7, "LDA": 70.2}, "steepest_slope_as_a_field_there_and_back_MV_per_cm": {"r²SCAN+rVV10": [14.5, 14.5], "r²SCAN": [15.5, 15.5], "PBEsol": [14.6, 14.5], "LDA": [14.7, 14.7]}, "reversed_state's_energy_meV_per_formula_unit": {"r²SCAN+rVV10": 0.1, "r²SCAN": 0.1, "PBEsol": 0.1, "LDA": 0.2}, "r²SCAN+rVV10": {"anions'_mean_travel_against_the_cations_A": 0.741, "effective_charge_of_an_anion_over_that_travel_e": -2.03, "images": {"charge_switched_uC_per_cm2": [0.0, 8.4, 19.6, 34.1, 52.0, 71.2, 90.3, 108.2, 122.8, 134.0, 142.4], "energy_meV_per_formula_unit": [0.0, 7.8, 36.9, 75.9, 115.7, 134.2, 115.8, 76.1, 37.3, 8.0, 0.1], "largest_force_left_eV_per_A": 0.04}}, "top": {"r²SCAN+rVV10": {"a_b_c_A": [5.284, 4.995, 4.979], "volume_per_cation_site_A3": 32.85, "by_element": {"Ge": {"coordination": 5.7, "bond_A": 1.949, "bader_charge_e": 2.48}, "Zr": {"coordination": 6.1, "bond_A": 2.127, "bader_charge_e": 2.68}, "O": {"coordination": 3.0, "bond_A": 2.106, "bader_charge_e": -1.33}}, "mean_anion_shifts_from_fluorite_A": {"tetragonal_along_a": 0.369, "polar_along_c": 0.622, "antipolar_along_c": 0.622}}, "gap_eV": {"r²SCAN+rVV10": 4.1, "HSE06": 5.19}}}}, "easiest_uniform_route": {"r²SCAN+rVV10": "by the tetragonal structure", "r²SCAN": "by the tetragonal structure", "PBEsol": "by the tetragonal structure", "HSE06": "by the tetragonal structure"}, "lowest_free_path_found": {"search": "PET-MAD relaxed 14 paths, towards 3 reversed states. The one that was kept, by its r²SCAN+rVV10 top, began as the route with the layers changing roles, taken as a moving front. It has 2 high summits in PET-MAD, of which r²SCAN+rVV10 refined 2.", "barrier_meV_per_formula_unit": {"r²SCAN+rVV10": 17.6, "r²SCAN": 16.2, "PBEsol": 19.9, "LDA": 18.0, "HSE06": 15.7}, "r²SCAN+rVV10": {"barrier_eV_per_cell": 0.56, "barrier_over_the_lowest_uniform_one": 0.8, "rows_of_oxygen_at_the_top": {"under a fifth of the way": 1, "on their way": 7, "over four fifths of the way": 8}}, "top": {"r²SCAN+rVV10": {"a_b_c_A": [5.254, 5.081, 5.09], "volume_per_cation_site_A3": 33.97, "by_element": {"Ge": {"coordination": 4.0, "bond_A": 1.797, "bader_charge_e": 2.49}, "Zr": {"coordination": 6.3, "bond_A": 2.134, "bader_charge_e": 2.69}, "O": {"coordination": 3.1, "bond_A": 2.115, "bader_charge_e": -1.34}}, "mean_anion_shifts_from_fluorite_A": {"tetragonal_along_a": 0.328, "polar_along_c": -0.14, "antipolar_along_c": 0.115}}, "gap_eV": {"r²SCAN+rVV10": 4.57, "HSE06": 5.71}}}, "changes": {"from": "ZrO2, stress-free", "the barrier to uniform reversal by the tetragonal structure, in meV per formula unit": {"r²SCAN+rVV10": -20.3, "r²SCAN": -20.9, "PBEsol": -17.7, "HSE06": -21.5, "methods_agree_on_the_sign": "yes"}, "the barrier to uniform reversal with the layers changing roles, in meV per formula unit": "Not compared, as the two cases' bands pass by different structures halfway.", "the barrier to uniform reversal across the cation planes, in meV per formula unit": {"r²SCAN+rVV10": 5.1, "r²SCAN": 7.1, "PBEsol": 2.9, "LDA": 0.9, "HSE06": 7.8, "methods_agree_on_the_sign": "too close to tell"}, "the barrier on the lowest free path found, in meV per formula unit": {"r²SCAN+rVV10": -24.6, "r²SCAN": -24.6, "PBEsol": -21.7, "LDA": -20.3, "HSE06": -25.2, "methods_agree_on_the_sign": "yes", "note": "The two paths lead to different reversed states, by different routes, which the methods can rank differently. The two paths differ in kind, as only one has its rows in step at its top."}, "the polarisation that reverses by the tetragonal structure, in μC/cm²": {"r²SCAN+rVV10": -4.8, "r²SCAN": -5.0, "PBEsol": -4.5, "LDA": -4.0, "methods_agree_on_the_sign": "yes"}, "the polarisation that reverses across the cation planes, in μC/cm²": {"r²SCAN+rVV10": 4.7, "r²SCAN": 5.0, "PBEsol": 4.5, "LDA": 4.1, "methods_agree_on_the_sign": "yes"}}, "r²SCAN+rVV10_structure_at_the_top_by_the_tetragonal_structure": {"cell_A": [[10.519, 0.0, 0.0], [0.0, 10.162, 0.0], [0.0, 0.0, 10.176]], "fractional_positions": {"Ge": "0.9938 0.9980 0.0195", "Zr": "0.9885 0.0055 0.5281; 0.0093 0.2453 0.2713; 0.0056 0.2409 0.7830; 0.9937 0.5019 0.0245; 0.9903 0.5045 0.5262; 0.0014 0.7533 0.2674; 0.0079 0.7465 0.7779; 0.2597 0.0079 0.2793; 0.2597 0.0014 0.7781; 0.2474 0.2493 0.0308; 0.2348 0.2452 0.5310; 0.2528 0.5074 0.2767; 0.2556 0.5036 0.7789; 0.2460 0.7518 0.0242; 0.2352 0.7464 0.5246; 0.4936 0.0044 0.0283; 0.4899 0.0062 0.5271; 0.5097 0.2493 0.2801; 0.5046 0.2475 0.7764; 0.4913 0.5049 0.0293; 0.4877 0.5050 0.5273; 0.5086 0.7457 0.2798; 0.5076 0.7444 0.7765; 0.7611 0.9981 0.2736; 0.7548 0.0075 0.7764; 0.7403 0.2465 0.0221; 0.7407 0.2454 0.5250; 0.7619 0.5004 0.2769; 0.7579 0.5066 0.7764; 0.7391 0.7429 0.0279; 0.7400 0.7450 0.5278", "O": "0.1607 0.1398 0.1692; 0.1032 0.1179 0.4079; 0.1400 0.1164 0.6624; 0.0968 0.1038 0.9209; 0.0922 0.3711 0.1293; 0.1644 0.3598 0.3772; 0.0772 0.3556 0.6261; 0.1623 0.3497 0.8732; 0.1454 0.6332 0.1513; 0.0997 0.6192 0.3982; 0.1414 0.6158 0.6510; 0.1055 0.6115 0.8993; 0.0820 0.8792 0.1121; 0.1641 0.8576 0.3670; 0.0793 0.8567 0.6210; 0.1703 0.8469 0.8624; 0.4039 0.1384 0.1483; 0.3549 0.1392 0.4019; 0.3909 0.1347 0.6509; 0.3521 0.1329 0.9005; 0.3367 0.3976 0.1277; 0.4150 0.3968 0.3737; 0.3297 0.3925 0.6270; 0.4108 0.3896 0.8798; 0.3959 0.6400 0.1475; 0.3519 0.6373 0.3984; 0.3907 0.6357 0.6496; 0.3552 0.6331 0.8994; 0.3332 0.8988 0.1243; 0.4167 0.8948 0.3745; 0.3300 0.8942 0.6225; 0.4158 0.8894 0.8783; 0.6540 0.1128 0.1454; 0.6048 0.1153 0.3985; 0.6420 0.1156 0.6480; 0.6017 0.1163 0.8971; 0.5867 0.3578 0.1250; 0.6653 0.3585 0.3754; 0.5787 0.3561 0.6225; 0.6618 0.3614 0.8748; 0.6450 0.6115 0.1494; 0.6038 0.6151 0.4007; 0.6417 0.6156 0.6497; 0.6047 0.6155 0.8989; 0.5849 0.8575 0.1262; 0.6658 0.8580 0.3766; 0.5809 0.8578 0.6249; 0.6678 0.8589 0.8761; 0.9138 0.1067 0.1344; 0.8540 0.1396 0.3880; 0.8914 0.1381 0.6442; 0.8486 0.1463 0.8873; 0.8436 0.3699 0.1366; 0.9171 0.3933 0.3766; 0.8272 0.3962 0.6231; 0.9124 0.3952 0.8761; 0.8952 0.6202 0.1482; 0.8523 0.6387 0.3949; 0.8929 0.6368 0.6475; 0.8565 0.6420 0.8956; 0.8381 0.8651 0.1424; 0.9161 0.8952 0.3779; 0.8324 0.8918 0.6298; 0.9213 0.9047 0.8873"}}, "run_times": ["tighter r²SCAN+rVV10 relaxations of the phases in our DFT code, 4 runs (96 atoms): 65 to 147 s each on 8 vCPUs (Intel Xeon).", "one route's r²SCAN+rVV10 relaxations and elastic bands in our DFT code, with starts and steps from PET-MAD, 3 runs (96 atoms): 633 to 3,252 s each on 4 vCPUs (AMD EPYC).", "one route's r²SCAN+rVV10 relaxations and elastic bands in our DFT code, with starts and steps from PET-MAD (96 atoms): 2,054 s on 8 vCPUs (AMD EPYC).", "a search for paths with PET-MAD, and its r²SCAN+rVV10 saddles in our DFT code, 2 runs (96 atoms): 913 to 1,151 s each on 16 vCPUs (AMD EPYC).", "r²SCAN+rVV10 single points in our DFT code, with a search for lower electronic states and Bader charges (96 atoms): 783 s on 16 vCPUs (AMD EPYC).", "the phases, bands and saddle relaxed again in r²SCAN, in our DFT code, with steps from PET-MAD (96 atoms): 1,412 s on 8 vCPUs (AMD EPYC).", "tighter r²SCAN relaxations of the phases in our DFT code (96 atoms): 444 s on 8 vCPUs (Intel Xeon).", "r²SCAN single points in our DFT code, with a search for lower electronic states (96 atoms): 302 s on 16 vCPUs (AMD EPYC).", "the phases, bands and saddle relaxed again in PBEsol, in our DFT code, with steps from PET-MAD (96 atoms): 893 s on 8 vCPUs (AMD EPYC).", "tighter PBEsol relaxations of the phases in our DFT code (96 atoms): 121 s on 8 vCPUs (AMD EPYC).", "PBEsol single points in our DFT code, with a search for lower electronic states (96 atoms): 86 s on 16 vCPUs (AMD EPYC).", "the phases, bands and saddle relaxed again in LDA, in our DFT code, with steps from PET-MAD (96 atoms): 1,550 s on 8 vCPUs (AMD EPYC).", "tighter LDA relaxations of the phases in our DFT code (96 atoms): 84 s on 8 vCPUs (AMD EPYC).", "LDA single points in our DFT code, with a search for lower electronic states (96 atoms): 86 s on 16 vCPUs (AMD EPYC).", "HSE06 single points in our DFT code, with a search for lower electronic states (96 atoms): 71 s on one H200.", "r²SCAN+rVV10 single points in our DFT code, with a search for lower electronic states and Berry phases (96 atoms): 1,032 s on 16 vCPUs (AMD EPYC).", "r²SCAN single points in our DFT code, with a search for lower electronic states and Berry phases (96 atoms): 940 s on 16 vCPUs (AMD EPYC).", "PBEsol single points in our DFT code, with a search for lower electronic states and Berry phases (96 atoms): 291 s on 16 vCPUs (AMD EPYC).", "LDA single points in our DFT code, with a search for lower electronic states and Berry phases (96 atoms): 244 s on 16 vCPUs (AMD EPYC)."]}